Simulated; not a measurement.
{"formula": "Y6BiSb2Te3", "space_group": "C2/m", "property": "electric field gradients and quadrupole couplings", "method": {"name": "r²SCAN+rVV10", "program": "dft", "known_error": "In our tests on 74 crystals, 83 quadrupole couplings of various elements lay typically 10% from the measured ones, and within 25% four times in five, though small ones can be far off."}, "notes": ["The gradients are for atoms at rest. Vzz is the tensor's principal value of largest size. A coupling is the size of eQVzz/h, for the isotope's tabulated quadrupole moment Q (Stone, IAEA, INDC(NDS)-0833, 2021, and for Bi arXiv:2503.19488). A site's number counts its element's sites in the structure's order. The gradients are calculated with harder PAW data than usual, which can change the gradients at elements other than Bi by about a tenth.", "Spin–orbit coupling is left out, which can move the gradients at and beside Bi, Sb and Te. In our tests it moved some heavy elements' by next to nothing, and Bi's in Bi₂Se₃ by over half."], "caution": "Some of these results are doubtful; see the notes after them.", "structure": {"cell": {"a": 19.05, "b": 4.371, "c": 8.749, "beta": 103.05}, "sites": [["Y", "4i", 0.1669, 0, 0.0929], ["Y", "4i", 0.1695, 0, 0.5771], ["Y", "4i", 0.4965, 0, 0.7494], ["Bi", "2a", 0, 0, 0], ["Sb", "4i", 0.3331, 0, 0.6662], ["Te", "2c", 0, 0, 0.5], ["Te", "4i", 0.3345, 0, 0.1664]], "relaxed_in": "r²SCAN+rVV10", "starting_structure": "a calculated one from the Alexandria database"}, "values": {"sites": {"Y1": {"Vzz_1e21_V_per_m2": 0.41, "asymmetry": 0.7}, "Y2": {"Vzz_1e21_V_per_m2": 0.38, "asymmetry": 0.12}, "Y3": {"Vzz_1e21_V_per_m2": 0.22, "asymmetry": 0.91}, "Bi": {"Vzz_1e21_V_per_m2": 3.22, "asymmetry": 0.42, "Vzz_axis": "at 59° to its shortest bond (to Y)", "isotope": "209Bi", "quadrupole_coupling_size_MHz": 32.8, "highest_NQR_line_MHz": 5.39}, "Sb": {"Vzz_1e21_V_per_m2": 1.5, "asymmetry": 0.01, "isotope": "121Sb", "quadrupole_coupling_size_MHz": 19.6, "highest_NQR_line_MHz": 5.89}, "Te1": {"Vzz_1e21_V_per_m2": -2.29, "asymmetry": 0.5}, "Te2": {"Vzz_1e21_V_per_m2": -2.08, "asymmetry": 0.08}}}, "ground_state": {"method": "r²SCAN+rVV10", "program": "dft", "energy_above_hull_meV_per_atom": 3, "magnetic_order": "none"}, "notes_on_the_results": {"notes": ["At Bi, a coarser mesh of k-points changes the gradient by 8%.", "By Löwdin's projections, Bi's p orbital along the axis of Vzz holds 1.33 electrons, and the two across it 1.32 each on average. These counts move charge from anions to cations, so they compare only between sites with like neighbours, and to about 0.03 electron. In our tests an imbalance of under 0.2 electron followed the gradient poorly.", "At Y1, Y2, Y3, Sb, Te1 and Te2, a coarser mesh of k-points may change the gradient by up to a quarter, or by 0.04 × 10²¹ V/m² where it is small.", "Where the asymmetry is near 1, Vzz's sign and axis say little."]}, "run_times": {"this_property": ["r²SCAN+rVV10 single point with electric field gradients, 2 runs (12 atoms, 800 eV cutoff): 38 s (288 k-points) and 70 s (648 k-points) on 16 vCPUs (AMD EPYC).", "r²SCAN+rVV10 single point (12 atoms, 288 k-points): 21 s on 16 vCPUs (AMD EPYC).", "Together these used 34 vCPU-minutes."]}}